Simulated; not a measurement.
{"material": "ZrO2 with Ce on 18.8% of the cation sites, stress-free", "series": ["Fluorite oxides with 6 Ce on cation sites, in a cell of 32 formula units, stress-free: the host changes", "ZrO2 with 6 X on cation sites, in a cell of 32 formula units, stress-free: the element X changes", "ZrO2 with n Ce on cation sites, in a cell of 32 formula units, stress-free: the number n changes"], "method": "Plane-wave PAW DFT in our DFT code, with static nuclei, in a neutral periodic cell of 32 formula units, Zr26Ce6O64. Structures were searched with the learned potential PET-MAD, which also proposed the steps, and relaxed on r²SCAN+rVV10's forces at the k-point (¼, ¼, ¼). Values in r²SCAN, PBEsol and LDA are each relaxed again in that functional, on its own lattice, and HSE06's are single points on the r²SCAN+rVV10 structures. Energies, gaps and charges are taken on four k-points that include Γ, after a search for lower electronic states, which also tries spin in the main method, and in the others if the gap is narrow. A gap is between the last filled and the first empty level there, a defect's included. The smooth cutoff is centred at 570 eV, or 510 eV in HSE06. The cell's edges are free and its angles held. The polar phase's long axis is a, its polar and spacer layers alternate along b, and its polar axis is c. Space groups are those of the pure oxides. The starting state was tested for a plateau by relaxing its atoms further, towards 0.001 eV/Å, and then its cell if they moved, and any fall of over 0.5 meV per formula unit was kept. The reversed states and any minimum on a route weren't tested so. The cations are in one fixed quasi-random arrangement. Coordinations are Hoppe's effective ones, with their weighted bond lengths. The dopants' and vacancies' sites aren't searched again in the reversed state, so it can differ in energy. Uniform reversal is a climbing elastic band on which the rows of anions along c are held in step, as is the ions' net shift along a and b. The atoms are otherwise free. A barrier is its top over the starting state. That top wasn't tested for a second unstable direction, so a lower way may lie beside it. The polarisation is half the charge that a reversal moves along c, by Berry phases. Those phases, and the images' and the reversed state's energies, are at (¼, ¼, ¼). The steepest slope is the field along c at which the band's own path would run downhill throughout. Nothing is relaxed in a field, so it only estimates the intrinsic coercive field. Real films switch by nuclei and moving walls, at lower fields. The free path holds no atoms, and its barrier depends on the cell's size. It was searched with PET-MAD, on which its way between the saddles rests. The other methods have only the saddle that is highest in the main one.", "known_errors": ["The checks against measurements give mean differences, for r²SCAN+rVV10 unless another method is named. Our marks were set beforehand. A value's is in brackets, and changes between compositions or stresses have to be within 50% of their size, with 80% going the right way.", "The polarisation by the tetragonal route, against spontaneous ones inferred from Y-doped HfO2 films: 12% off on 3 values (mark 20%). This met our marks.", "That polarisation, against √3 times the remanent one of (111) HfO2 films with Ce, Y or Zr: 2.1 times as large on 5 values (mark 20%); the changes are 46% off; 2 of 2 go the right way. This missed our marks. A remanent value counts only the part of a film that is polar and switches.", "The steepest slope of a uniform reversal's energy against its polarisation, on the route where it's least, against the coercive fields along c of (111) HfO2 films with Ce, Y or Zr: 7.7 times as large on 5 values (mark 50%). This missed our marks. Films switch by nuclei and moving walls.", "Barriers have no measured values. Other dopants weren't checked, nor the effects of vacancies or strain.", "VASP's r²SCAN+rVV10 differs by 4% on 22 barriers (of 74 meV per formula unit on average).", "In undoped crystals, on 24 barriers (of 106 meV per formula unit on average), the differences from the RPA are 5% for r²SCAN+rVV10, 7% for r²SCAN, 5% for PBEsol, 9% for LDA and 12% for HSE06.", "The free path is searched twice, the second time harder, and the lower sound one is kept. ", "Our DFT code warns that the Berry phases' mesh is coarse, but 2×2×4 k-points changed 15 polarisations by 0.3% at most.", "Another quasi-random arrangement of the dopants changed 48 uniform barriers by 11% on average, and 37 meV per formula unit at most."], "starting_state": {"r²SCAN+rVV10": {"a_b_c_A": [5.318, 5.146, 5.167], "volume_per_cation_site_A3": 35.35, "by_element": {"Ce": {"coordination": 6.8, "bond_A": 2.277, "bader_charge_e": 2.41}, "Zr": {"coordination": 6.7, "bond_A": 2.151, "bader_charge_e": 2.69}, "O": {"coordination": 3.3, "bond_A": 2.168, "bader_charge_e": -1.32}}, "mean_anion_shifts_from_fluorite_A": {"tetragonal_along_a": 0.329, "polar_along_c": 0.239, "antipolar_along_c": 0.236}}, "gap_eV": {"r²SCAN+rVV10": 2.24, "HSE06": 3.79}}, "uniform_reversal": {"by the tetragonal structure": {"motion": "The threefold oxygens go back through their fluorite sites, and the same layers end polar.", "barrier_meV_per_formula_unit": {"r²SCAN+rVV10": 9.5, "r²SCAN": 10.4, "PBEsol": 8.0, "LDA": 3.7, "HSE06": 10.7}, "polarisation_uC_per_cm2": {"r²SCAN+rVV10": 42.4, "r²SCAN": 40.7, "PBEsol": 42.0, "LDA": 41.1}, "steepest_slope_as_a_field_there_and_back_MV_per_cm": {"r²SCAN+rVV10": [4.9, 5.0], "r²SCAN": [3.7, 3.7], "PBEsol": [5.2, 5.3], "LDA": [8.0, 8.3]}, "reversed_state's_energy_meV_per_formula_unit": {"r²SCAN+rVV10": 1.2, "r²SCAN": 1.1, "PBEsol": 1.0, "LDA": 0.8}, "r²SCAN+rVV10": {"tetragonal_minimum": "yes", "note": "A structure on the way lies below both polar states, so they're only metastable against it.", "anions'_mean_travel_against_the_cations_A": 0.478, "effective_charge_of_an_anion_over_that_travel_e": -1.96, "images": {"charge_switched_uC_per_cm2": [0.0, 5.7, 11.6, 17.8, 24.8, 32.8, 42.6, 52.4, 60.3, 67.7, 73.5, 79.3, 84.8], "energy_meV_per_formula_unit": [0.0, 2.5, 7.1, 9.5, 6.2, -2.4, -8.0, -2.8, 5.5, 9.2, 7.4, 3.4, 1.2], "largest_force_left_eV_per_A": 0.05}}, "top": {"r²SCAN+rVV10": {"a_b_c_A": [5.294, 5.155, 5.168], "volume_per_cation_site_A3": 35.26, "by_element": {"Ce": {"coordination": 7.3, "bond_A": 2.293, "bader_charge_e": 2.41}, "Zr": {"coordination": 6.4, "bond_A": 2.145, "bader_charge_e": 2.69}, "O": {"coordination": 3.2, "bond_A": 2.167, "bader_charge_e": -1.32}}, "mean_anion_shifts_from_fluorite_A": {"tetragonal_along_a": 0.287, "polar_along_c": 0.131, "antipolar_along_c": 0.11}}, "gap_eV": {"r²SCAN+rVV10": 2.36, "HSE06": 3.86}}}, "with the layers changing roles": {"motion": "The spacer layers turn polar as the polar ones turn into spacers. Halfway is the Pbcn structure, or the tetragonal one where the antipolar shift vanishes.", "barrier_meV_per_formula_unit": {"r²SCAN+rVV10": 13.7, "r²SCAN": 14.2, "PBEsol": 11.5, "LDA": 7.4, "HSE06": 14.2}, "polarisation_uC_per_cm2": {"r²SCAN+rVV10": 43.5, "r²SCAN": 41.7, "PBEsol": 43.4, "LDA": 43.4}, "steepest_slope_as_a_field_there_and_back_MV_per_cm": {"r²SCAN+rVV10": [5.4, 4.5], "r²SCAN": [4.1, 4.6], "PBEsol": [5.2, 4.6], "LDA": [8.0, 7.3]}, "reversed_state's_energy_meV_per_formula_unit": {"r²SCAN+rVV10": 1.9, "r²SCAN": 2.0, "PBEsol": 2.3, "LDA": 3.3}, "antipolar_shift_near_halfway_A": {"r²SCAN+rVV10": 0.01, "r²SCAN": 0.0, "PBEsol": 0.0, "LDA": 0.01}, "r²SCAN+rVV10": {"note": "A structure on the way lies below both polar states, so they're only metastable against it.", "anions'_mean_travel_against_the_cations_A": 0.491, "effective_charge_of_an_anion_over_that_travel_e": -1.95, "images": {"charge_switched_uC_per_cm2": [0.0, 5.1, 10.2, 15.6, 21.6, 28.0, 35.2, 45.2, 53.3, 60.2, 67.6, 71.7, 76.9, 82.0, 86.9], "energy_meV_per_formula_unit": [0.0, 2.0, 6.1, 9.5, 9.5, 4.7, -2.0, -4.5, 1.4, 9.5, 13.8, 12.9, 8.8, 4.2, 1.9], "largest_force_left_eV_per_A": 0.06}}, "top": {"r²SCAN+rVV10": {"a_b_c_A": [5.296, 5.158, 5.168], "volume_per_cation_site_A3": 35.29, "by_element": {"Ce": {"coordination": 7.1, "bond_A": 2.288, "bader_charge_e": 2.41}, "Zr": {"coordination": 6.4, "bond_A": 2.145, "bader_charge_e": 2.69}, "O": {"coordination": 3.2, "bond_A": 2.166, "bader_charge_e": -1.32}}, "mean_anion_shifts_from_fluorite_A": {"tetragonal_along_a": 0.291, "polar_along_c": -0.135, "antipolar_along_c": 0.111}}, "gap_eV": {"r²SCAN+rVV10": 2.45, "HSE06": 3.96}}}, "across the cation planes": {"motion": "The threefold oxygens go on through a plane of cations, by the Pbcm structure. That moves charge the opposite way to the other two routes.", "barrier_meV_per_formula_unit": {"r²SCAN+rVV10": 120.7, "r²SCAN": 133.0, "PBEsol": 126.7, "LDA": 126.4, "HSE06": 153.0}, "polarisation_uC_per_cm2": {"r²SCAN+rVV10": 74.6, "r²SCAN": 75.7, "PBEsol": 75.8, "LDA": 78.5}, "steepest_slope_as_a_field_there_and_back_MV_per_cm": {"r²SCAN+rVV10": [11.8, 11.5], "r²SCAN": [12.7, 12.3], "PBEsol": [12.7, 12.4], "LDA": [12.9, 12.7]}, "reversed_state's_energy_meV_per_formula_unit": {"r²SCAN+rVV10": 1.2, "r²SCAN": 1.1, "PBEsol": 1.1, "LDA": 0.9}, "r²SCAN+rVV10": {"anions'_mean_travel_against_the_cations_A": 0.813, "effective_charge_of_an_anion_over_that_travel_e": -2.03, "images": {"charge_switched_uC_per_cm2": [0.0, 8.5, 19.3, 34.3, 52.9, 74.0, 95.3, 114.3, 129.7, 140.8, 149.3], "energy_meV_per_formula_unit": [0.0, 5.3, 25.0, 62.8, 103.4, 120.5, 103.6, 63.7, 25.6, 6.1, 1.2], "largest_force_left_eV_per_A": 0.04}}, "top": {"r²SCAN+rVV10": {"a_b_c_A": [5.342, 5.087, 5.081], "volume_per_cation_site_A3": 34.51, "by_element": {"Ce": {"coordination": 6.7, "bond_A": 2.288, "bader_charge_e": 2.4}, "Zr": {"coordination": 6.1, "bond_A": 2.131, "bader_charge_e": 2.67}, "O": {"coordination": 3.0, "bond_A": 2.142, "bader_charge_e": -1.31}}, "mean_anion_shifts_from_fluorite_A": {"tetragonal_along_a": 0.374, "polar_along_c": 0.631, "antipolar_along_c": 0.631}}, "gap_eV": {"r²SCAN+rVV10": 2.17, "HSE06": 3.66}}}}, "easiest_uniform_route": {"r²SCAN+rVV10": "by the tetragonal structure", "r²SCAN": "by the tetragonal structure", "PBEsol": "by the tetragonal structure", "LDA": "by the tetragonal structure", "HSE06": "by the tetragonal structure"}, "lowest_free_path_found": {"search": "PET-MAD relaxed 14 paths, towards 3 reversed states. The one that was kept, by its r²SCAN+rVV10 top, began as the route by the tetragonal structure, taken as a moving front. It has 2 high summits in PET-MAD, of which r²SCAN+rVV10 refined 1.", "barrier_meV_per_formula_unit": {"r²SCAN+rVV10": 7.5, "r²SCAN": 8.7, "PBEsol": 5.7, "LDA": 1.6, "HSE06": 9.2}, "r²SCAN+rVV10": {"barrier_eV_per_cell": 0.24, "barrier_over_the_lowest_uniform_one": 0.79, "rows_of_oxygen_at_the_top": {"under a fifth of the way": 4, "on their way": 4, "over four fifths of the way": 0}}, "top": {"r²SCAN+rVV10": {"a_b_c_A": [5.294, 5.154, 5.169], "volume_per_cation_site_A3": 35.26, "by_element": {"Ce": {"coordination": 7.3, "bond_A": 2.296, "bader_charge_e": 2.41}, "Zr": {"coordination": 6.4, "bond_A": 2.147, "bader_charge_e": 2.69}, "O": {"coordination": 3.3, "bond_A": 2.169, "bader_charge_e": -1.32}}, "mean_anion_shifts_from_fluorite_A": {"tetragonal_along_a": 0.289, "polar_along_c": 0.139, "antipolar_along_c": 0.118}}, "gap_eV": {"r²SCAN+rVV10": 2.35, "HSE06": 3.84}}}, "changes": {"from": "ZrO2, stress-free", "the barrier to uniform reversal by the tetragonal structure, in meV per formula unit": {"r²SCAN+rVV10": -32.7, "r²SCAN": -30.4, "PBEsol": -33.5, "LDA": -35.3, "HSE06": -30.4, "methods_agree_on_the_sign": "yes"}, "the barrier to uniform reversal with the layers changing roles, in meV per formula unit": "Not compared, as the two cases' bands pass by different structures halfway.", "the barrier to uniform reversal across the cation planes, in meV per formula unit": {"r²SCAN+rVV10": -8.4, "r²SCAN": -9.4, "PBEsol": -8.1, "LDA": -4.3, "HSE06": -10.8, "methods_agree_on_the_sign": "yes"}, "the barrier on the lowest free path found, in meV per formula unit": {"r²SCAN+rVV10": -34.7, "r²SCAN": -32.1, "PBEsol": -35.9, "LDA": -36.7, "HSE06": -31.7, "methods_agree_on_the_sign": "yes", "note": "The two paths differ in kind, as only one has its rows in step at its top."}, "the polarisation that reverses by the tetragonal structure, in μC/cm²": {"r²SCAN+rVV10": -11.3, "r²SCAN": -11.0, "PBEsol": -12.5, "LDA": -15.3, "methods_agree_on_the_sign": "yes"}, "the polarisation that reverses across the cation planes, in μC/cm²": {"r²SCAN+rVV10": 8.1, "r²SCAN": 7.9, "PBEsol": 9.6, "LDA": 12.4, "methods_agree_on_the_sign": "yes"}}, "r²SCAN+rVV10_structure_at_the_top_by_the_tetragonal_structure": {"cell_A": [[10.588, 0.0, 0.0], [0.0, 10.311, 0.0], [0.0, 0.0, 10.336]], "fractional_positions": {"Ce": "0.0035 0.0013 0.0104; 0.2427 0.5008 0.2600; 0.4942 0.2453 0.2576; 0.4982 0.5024 0.5165; 0.4967 0.7547 0.7672; 0.7456 0.5027 0.2606", "Zr": "0.0081 0.0042 0.5033; 0.9913 0.2507 0.2602; 0.9892 0.2467 0.7524; 0.0087 0.5036 0.0027; 0.0047 0.5068 0.5089; 0.9918 0.7451 0.2565; 0.9919 0.7462 0.7526; 0.2422 0.0042 0.2557; 0.2367 0.0095 0.7546; 0.2584 0.2444 0.9990; 0.2541 0.2452 0.5060; 0.2363 0.5091 0.7556; 0.2585 0.7460 0.0101; 0.2572 0.7541 0.5093; 0.5128 0.0069 0.0086; 0.5052 0.0027 0.5070; 0.4921 0.2421 0.7569; 0.5049 0.5000 0.0047; 0.4937 0.7484 0.2553; 0.7440 0.0016 0.2574; 0.7429 0.0049 0.7536; 0.7593 0.2495 0.0044; 0.7576 0.2412 0.5064; 0.7453 0.5007 0.7574; 0.7598 0.7408 0.0034; 0.7576 0.7501 0.5075", "O": "0.1470 0.1395 0.1357; 0.1031 0.1331 0.3822; 0.1413 0.1371 0.6316; 0.1097 0.1420 0.8773; 0.0833 0.3905 0.1557; 0.1405 0.3819 0.4154; 0.0810 0.3983 0.6656; 0.1698 0.3981 0.9131; 0.1367 0.6398 0.1267; 0.1040 0.6369 0.3851; 0.1396 0.6376 0.6293; 0.1028 0.6325 0.8772; 0.0896 0.8921 0.1703; 0.1683 0.8984 0.4145; 0.0832 0.8942 0.6574; 0.1657 0.8872 0.9021; 0.3879 0.1039 0.1292; 0.3524 0.1157 0.3872; 0.3938 0.1226 0.6306; 0.3555 0.1161 0.8787; 0.3448 0.3597 0.1373; 0.3829 0.3679 0.3942; 0.3338 0.3653 0.6502; 0.4178 0.3565 0.9008; 0.3988 0.6171 0.1334; 0.3569 0.6315 0.3874; 0.3784 0.6232 0.6418; 0.3524 0.6134 0.8912; 0.3290 0.8494 0.1674; 0.4187 0.8631 0.4068; 0.3366 0.8743 0.6510; 0.4088 0.8637 0.9228; 0.6493 0.1306 0.1279; 0.6102 0.1204 0.3859; 0.6457 0.1388 0.6361; 0.6043 0.1304 0.8809; 0.5947 0.3919 0.1445; 0.6424 0.3701 0.4058; 0.5883 0.3911 0.6710; 0.6692 0.3884 0.9069; 0.6401 0.6466 0.1311; 0.6098 0.6372 0.3830; 0.6493 0.6335 0.6347; 0.6116 0.6232 0.8866; 0.5819 0.9000 0.1635; 0.6685 0.8879 0.4056; 0.5936 0.8998 0.6511; 0.6599 0.8848 0.9025; 0.8912 0.1205 0.1442; 0.8560 0.1186 0.3865; 0.8934 0.1141 0.6334; 0.8515 0.1200 0.8804; 0.8457 0.3591 0.1438; 0.8980 0.3693 0.3982; 0.8356 0.3584 0.6496; 0.9179 0.3589 0.9001; 0.8958 0.6208 0.1324; 0.8636 0.6256 0.3927; 0.8938 0.6137 0.6403; 0.8562 0.6093 0.8882; 0.8370 0.8625 0.1490; 0.9156 0.8655 0.4005; 0.8361 0.8599 0.6535; 0.9061 0.8527 0.8971"}}, "run_times": ["tighter r²SCAN+rVV10 relaxations of the phases in our DFT code, 11 runs (96 atoms): 50 to 144 s each on 8 vCPUs (AMD EPYC, Intel Xeon).", "one route's r²SCAN+rVV10 relaxations and elastic bands in our DFT code, with starts and steps from PET-MAD, 3 runs (96 atoms): 894 to 1,576 s each on 4 vCPUs (AMD EPYC).", "a search for paths with PET-MAD, and its r²SCAN+rVV10 saddles in our DFT code (96 atoms): 897 s on 8 vCPUs (AMD EPYC).", "a search for paths with PET-MAD, and its r²SCAN+rVV10 saddles in our DFT code (96 atoms): 1,471 s on 16 vCPUs (AMD EPYC).", "r²SCAN+rVV10 single points in our DFT code, with a search for lower electronic states and Bader charges (96 atoms): 1,338 s on 8 vCPUs (AMD EPYC).", "the phases, bands and saddle relaxed again in r²SCAN, in our DFT code, with steps from PET-MAD (96 atoms): 2,051 s on 4 vCPUs (AMD EPYC).", "tighter r²SCAN relaxations of the phases in our DFT code (96 atoms): 205 s on 8 vCPUs (AMD EPYC).", "r²SCAN single points in our DFT code, with a search for lower electronic states (96 atoms): 413 s on 8 vCPUs (AMD EPYC).", "the phases, bands and saddle relaxed again in PBEsol, in our DFT code, with steps from PET-MAD (96 atoms): 1,458 s on 4 vCPUs (AMD EPYC).", "tighter PBEsol relaxations of the phases in our DFT code (96 atoms): 255 s on 8 vCPUs (AMD EPYC).", "PBEsol single points in our DFT code, with a search for lower electronic states (96 atoms): 358 s on 8 vCPUs (AMD EPYC).", "the phases, bands and saddle relaxed again in LDA, in our DFT code, with steps from PET-MAD (96 atoms): 1,762 s on 4 vCPUs (AMD EPYC).", "tighter LDA relaxations of the phases in our DFT code (96 atoms): 127 s on 8 vCPUs (AMD EPYC).", "LDA single points in our DFT code, with a search for lower electronic states (96 atoms): 246 s on 8 vCPUs (AMD EPYC).", "HSE06 single points in our DFT code, with a search for lower electronic states (96 atoms): 86 s on one H200.", "r²SCAN+rVV10 single points in our DFT code, with a search for lower electronic states and Berry phases (96 atoms): 1,660 s on 8 vCPUs (AMD EPYC).", "r²SCAN single points in our DFT code, with a search for lower electronic states and Berry phases (96 atoms): 1,379 s on 8 vCPUs (AMD EPYC).", "PBEsol single points in our DFT code, with a search for lower electronic states and Berry phases (96 atoms): 1,055 s on 8 vCPUs (AMD EPYC).", "LDA single points in our DFT code, with a search for lower electronic states and Berry phases (96 atoms): 763 s on 8 vCPUs (AMD EPYC).", "r²SCAN+rVV10 single points in our DFT code, with a search for lower electronic states, 2 runs (96 atoms): 149 to 174 s each on 8 vCPUs (AMD EPYC)."]}